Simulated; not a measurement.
{"formula": "Cs2HgSeBr6", "space_group": "I4/mmm", "property": "effective masses", "method": {"name": "r²SCAN+rVV10 without spin–orbit coupling or phonons, as the bare bands' conductivity masses, averaged over each edge's carriers at 300 K", "program": "The DFT code and BoltzTraP2 26.3.1", "known_error": "In our tests against HSE06 with spin–orbit coupling, r²SCAN's mean masses were 8% off for the electrons of 12 semiconductors and 13% off for the holes of nine, which were mostly too light."}, "notes": ["A carrier's mass is the harmonic mean over directions.", "The distance to the next band is the least at one k-point, among the states within 0.1 eV of the edge.", "Coordinates of k are in the reciprocal axes of the conventional cell.", "The remaining notes are on the crystal's structure and ground state.", "The gap of a halide in r²SCAN+rVV10 is typically 25 to 35% too narrow, by our tests."], "values": {"electron_mass_mₑ": 0.37, "electron_masses_by_direction_mₑ": {"in the ab plane": 0.91, "along c": 0.17}, "electron_density_of_states_mass_mₑ": 1.3, "effective_density_of_conduction_states_at_300_K_per_cm3": 3.9e+19, "conduction_bottom_at": "near k = (0.46, 0, 0)", "distance_to_the_next_conduction_band_eV": 0.74, "hole_mass_mₑ": 0.81, "hole_masses_by_direction_mₑ": {"in the ab plane": 5.9, "along c": 0.3}, "hole_density_of_states_mass_mₑ": 3.6, "effective_density_of_valence_states_at_300_K_per_cm3": 1.7e+20, "valence_top_at": "zone-boundary point k = (0, 0, 1)", "distance_to_the_next_valence_band_eV": 0.89}, "structure": {"cell": {"a": 7.908, "c": 11.422}, "sites": [["Cs", "4d", 0, 0.5, 0.25], ["Hg", "2a", 0, 0, 0], ["Se", "2b", 0, 0, 0.5], ["Br", "4e", 0, 0, 0.2186], ["Br", "8h", 0.269, 0.269, 0]], "relaxed_in": "r²SCAN+rVV10", "starting_structure": "a calculated one from the Alexandria database"}, "ground_state": {"method": "r²SCAN+rVV10", "program": "dft", "energy_above_hull_meV_per_atom": 41, "magnetic_order": "none"}, "run_times": {"this_property": ["r²SCAN+rVV10 single point with band energies, 2 runs (10 atoms, 3×3×3 k-mesh): 7 s (bands at 2 k-points) and 10 s (bands at 22 k-points) on 4 vCPUs (Intel Xeon).", "r²SCAN+rVV10 single point with band energies, 5 runs (10 atoms, 3×3×3 k-mesh): from 8 s (bands at 256 k-points) to 19 s (bands at 320 k-points) on 16 vCPUs (Intel Xeon), summing to 73 s.", "BoltzTraP2, band interpolation and Boltzmann transport (10 atoms, 3 bands, 615 irreducible k-points): 9 s on 4 vCPUs (Intel Xeon).", "Together these used 21 vCPU-minutes."]}}